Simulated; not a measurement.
{"formula": "HfTi2Pd4As4", "space_group": "Pm", "property": "band gap", "method": {"name": "HSE06, without phonons or spin–orbit coupling, but for the values that name the coupling", "program": "dft", "known_error": "In our tests HSE06 closed several narrow gaps, of up to 0.3 eV, and an optical one of 0.75 eV. A zero can also be false where the real crystal has a lower symmetry."}, "structure": {"cell": {"a": 6.401, "b": 3.852, "c": 7.615, "beta": 90.65}, "sites": [["Hf", "1a", 0, 0, 0], ["Ti", "1b", 0.0861, 0.5, 0.379], ["Ti", "1b", 0.5797, 0.5, 0.5044], ["Pd", "1a", 0.3962, 0, 0.2529], ["Pd", "1a", 0.9058, 0, 0.6301], ["Pd", "1b", 0.1802, 0.5, 0.7515], ["Pd", "1b", 0.6894, 0.5, 0.1229], ["As", "1a", 0.3154, 0, 0.5697], ["As", "1a", 0.8019, 0, 0.3202], ["As", "1b", 0.2844, 0.5, 0.0701], ["As", "1b", 0.7546, 0.5, 0.8038]], "relaxed_in": "r²SCAN", "starting_structure": "a calculated one from the Open Quantum Materials Database"}, "values": {"band_gap_eV": 0.0, "band_gap_with_spin_orbit_eV": 0.0}, "ground_state": {"method": "r²SCAN", "program": "dft", "energy_above_hull_meV_per_atom": 19, "band_gap_eV": 0.0, "band_gap_with_spin_orbit_eV": 0.0, "magnetic_order": "none"}, "notes_on_the_results": {"notes": ["The valence and conduction bands overlap, by at least 0.31 eV.", "When HSE06 is made self-consistent with spin–orbit coupling, any gap is still under 0.05 eV."]}, "run_times": {"this_property": ["HSE06 single point with band energies (11 atoms, 105 k-points, bands at 13 k-points): 8.8 min on 16 vCPUs (AMD EPYC).", "HSE06+SOC single point with band energies (11 atoms, 105 k-points, bands at 4 k-points): 23 min on 32 vCPUs (AMD EPYC).", "Together these used 14 vCPU-hours."]}}